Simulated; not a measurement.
{"material": "amorphous Si₉₁Ge₉ oxide", "family": "silicate glasses and oxynitrides", "design": {"base": "Si", "second": "Ge", "second_percent": 9, "third": null, "third_percent": 0, "fourth": null, "fourth_percent": 0, "nitrogen": 0}, "nominal_atomic_percent": {"Ge": 3.0, "O": 66.67, "Si": 30.33}, "method": "The learned potential PET-MAD-S 1.6 cooled 6 melts of about 99 atoms (starting temperature 4200 to 4500 K) at 93 to 99 K/ps, with its pressure corrected to DFT's, to 45% of their starting temperature, and then to 300 K in a few ps. r²SCAN+rVV10 then relaxed each glass's atoms and volume at 0 K. Springs kept the hot anions from pairing. So fast a quench leaves more disorder than a real glass has, and the composition may really crystallise or unmix. VASP then calculated the cells in r²SCAN+rVV10 at one k-point, without spin. A cell counts as relaxed if no force is over 0.15 eV/Å. A learned potential proposes how the ions follow a strain or a field, and directions in which it slides are pinned. That can leave one cell's modulus a fifth too high. The moduli are Voigt's averages, an upper bound. Neighbours are counted within 1.32 times the cation's usual distance to its three nearest anions, and their means are over the cations. The mean bond length averages each kind of bond's median. The formation energy is from the elements' crystals and molecules, whose runs had their own cutoff and k-meshes, with no correction. The electrons' responses are plain r²SCAN's. The spectrum is of independent electrons on a finer mesh, with the empty bands raised by HSE06's shift. Tauc's line is fitted where α is 30,000 to 100,000 per cm, and no gap is given where it ends well below the cells' lowest transitions. The index is at 633 nm, from ε∞ in a finite field, with that spectrum's dispersion.", "check_against_measurements": {"summary": "Against measurements on dense films and bulk glasses of oxides and oxynitrides, this method's mean error, and its root-mean-square error in a change, were: density 1% low and 5% (45 cases); Young's modulus 18% low and 21% (29 cases); index 1% high and 3% (34 cases); dielectric constant κ 3% low and 37% (76 cases); Tauc gap 13% low and 23% (31 cases, and 1 with no value). Over amorphous materials of all sorts, they were 1% high and 2% for 50 bond lengths, and 1% high and 13% for 53 coordination numbers. No formation energy or thermal conductivity was compared.", "properties": {"density": {"bar": "met", "least_change_taken_as_resolved": "12%"}, "Young's modulus": {"bar": "missed, with an error in a change of 21% (23% among films), against a bar of 11% and 64% for predicting no change", "least_change_taken_as_resolved": "26%"}, "refractive index": {"bar": "missed, with an error in a change of 4.1% among films, against a bar of 3.5% and 19% for predicting no change", "least_change_taken_as_resolved": "7%"}, "dielectric constant κ": {"bar": "missed, with an error in a change of 37% (45% among films), against a bar of 15% and 90% for predicting no change", "least_change_taken_as_resolved": "45%"}, "Tauc gap": {"bar": "missed, with an error in a change of 23%, against a bar of 9% and 39% for predicting no change", "least_change_taken_as_resolved": "26%"}, "mean bond length": {"bar": "missed, with an error in a change of 2.7% among films, against a bar of 2% and 22% for predicting no change", "least_change_taken_as_resolved": "4%"}, "mean coordination number": {"bar": "missed, with an error in a change of 13% (15% among films), against a bar of 10% and 69% for predicting no change", "least_change_taken_as_resolved": "17%"}}}, "density_g_per_cm3": {"mean": 2.334, "standard_error": 0.032, "cells": 6}, "youngs_modulus_gpa": {"mean": 65.905, "standard_error": 3.095, "cells": 6}, "refractive_index": {"mean": 1.471, "standard_error": 0.01, "cells": 4}, "static_dielectric_constant": {"mean": 3.833, "standard_error": 0.088, "cells": 4}, "tauc_gap_ev": {"mean": 6.29, "standard_error": 0.554, "cells": 4}, "mean_coordination": {"mean": 4.0, "standard_error": 0.0, "cells": 6}, "mean_bond_length_angstrom": {"mean": 1.632, "standard_error": 0.001, "cells": 6}, "formation_energy_ev_per_atom": {"mean": -2.858, "standard_error": 0.005, "cells": 6}, "reuss_lower_bound_on_youngs_modulus_gpa": 59.869, "neighbours": {"Ge": {"O": {"number": 4.0, "median_distance_angstrom": 1.748}}, "O": {"Ge": {"number": 0.182, "median_distance_angstrom": 1.748}, "Si": {"number": 1.818, "median_distance_angstrom": 1.621}}, "Si": {"O": {"number": 4.0, "median_distance_angstrom": 1.621}}}, "spectrum": {"note": "Near and below the gap it includes the defect states that so fast a quench leaves.", "photon_energy_ev": [5.3, 5.8, 6.3, 6.8, 7.3, 7.8, 8.3, 8.8, 9.3], "epsilon_2": [0.0, 0.0, 0.0, 0.013, 0.064, 0.164, 0.28, 0.352, 0.415]}, "notes_on_the_results": {"remarks": ["HSE06's highest filled and lowest empty levels at Γ, which may be a defect's, lie 6.55, 6.41, 6.84, 6.92 eV apart in the cells. It puts the six levels on each side of the gap 1.26 eV further apart, on average, than r²SCAN does.", "Tauc's line is fitted to the cells' mean r²SCAN spectrum of independent electrons, raised by that much, where α is 30,000 to 100,000 cm⁻¹. α first reaches 10,000 cm⁻¹ at 7.20 eV and 100,000 cm⁻¹ at 8.95 eV.", "The cells' own indices are 1.451, 1.486, 1.490, 1.456, and those cells' mean density is 2.336 g/cm³."]}, "run_times": ["melt and quench on the learned potential PET-MAD-S 1.6, 4 runs (99 atoms): 3,213 to 8,505 s each on 4 vCPUs (AMD EPYC, Intel Xeon).", "r²SCAN+rVV10 relaxation in VASP, 6 runs (99 atoms): 401 to 1,337 s each on 16 vCPUs (AMD EPYC, Intel Xeon).", "r²SCAN response to a field in VASP, 4 runs (99 atoms): 747 to 1,928 s each on 16 vCPUs (AMD EPYC, Intel Xeon).", "r²SCAN response to a field in VASP (again, by damped steps, as the Born charges had missed their sum rule), 2 runs (99 atoms): 2,657 to 3,435 s each on 16 vCPUs (AMD EPYC).", "r²SCAN+rVV10 force constants in VASP, 4 runs (99 atoms): 870 to 1,631 s each on 16 vCPUs (AMD EPYC, Intel Xeon).", "r²SCAN+rVV10 elastic constants in VASP, 6 runs (99 atoms): 1,456 to 2,350 s each on 16 vCPUs (AMD EPYC, Intel Xeon).", "HSE06 levels in VASP, 4 runs (99 atoms): 140 to 197 s each on 16 vCPUs (AMD EPYC, Intel Xeon).", "r²SCAN optical spectrum in VASP, 4 runs (99 atoms): 503 to 664 s each on 16 vCPUs (AMD EPYC, Intel Xeon).", "melt and quench on the learned potential PET-MAD-S 1.6 (with VASP's single points, to correct its pressure), 2 runs (99 atoms): 4,852 to 5,868 s each on 4 vCPUs (AMD EPYC)."]}